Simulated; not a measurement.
{"material": "amorphous Mg₀.₆Al₀.₄O₁.₂ on InGaP₂", "family": "amorphous insulators on silicon, germanium and other cubic channels", "design": {"channel": "InGaP2", "host": "Mg", "guest": "Al", "share": 0.4, "nitrogen": 0}, "what": "one periodic stack of amorphous Mg₀.₆Al₀.₄O₁.₂ and InGaP₂(001), with two interfaces", "formula": "Al30Ga24In24Mg45O102P40", "method": "A stack is periodic, with two abrupt interfaces on InGaP₂(001), and has no native oxide, interlayer, hydrogen or fixed charge. Both of the channel's faces end in Ga and In. The insulator has just enough extra anions to take the electrons of the faces' cut bonds. The channel is an unstrained, ordered cell of eight atoms, and not a random alloy. The insulator was melted and quenched between the faces by the learned potential PET-MAD, with every mass set to 25 u, under restraints that keep the channel whole, its back bonds free of anions, the anions apart and the film unpolarised. Then r²SCAN relaxed it for up to about eight steps at one k-point, with the channel's inner planes held, and lined up the two sides by the potentials at their atoms. The insulator's edges are medians over 6 cells of the glass alone, which PET-MAD quenched and r²SCAN relaxed. They are from PBE0 with 1/ε∞ of exact exchange, in one snapshot of PET-MAD's zero-point and 300 K vibrations. The channel's edges are HSE06's at r²SCAN's lattice, with the valence edge raised as spin–orbit coupling raises r²SCAN's. The code is our DFT code, but for the channel's lattice and spin–orbit shift and the glass's ε∞, which are VASP's.", "check_against_measurements": {"summary": "This method failed its check, against internal photoemission from one group on 12 channels and photoemission from seven groups on silicon. Between channels, a change in the insulator's conduction edge over the channel's valence edge was 0.68 eV off (root mean square), where 0.5 was allowed and predicting no change gives 0.70. A change of insulator was 0.69 eV off for electrons, against 0.64, and 0.87 for holes, against 0.92. Without silica, both were about twice as far off as predicting no change. Against internal photoemission, the conduction edges of insulators other than silica lay 0.5 eV too low on silicon, on average, and 0.5 eV too high on germanium. Barriers for holes were 0.7 eV too high on average, and Al₂O₃'s and HfO₂'s on silicon 0.9 to 2.3 eV too high. Nine of the alloy channels weren't compared, SiGe among them. The channel's gap, which the barrier for electrons subtracts, is unchecked, as are the density, the permittivity and the bonds.", "properties": {}}, "caveats": ["The potential feels no long-range field, and it sets where the ions near the interface end up, and so the interface's dipole. Melting eight pairs again in r²SCAN moved their mean barriers by up to 0.7 eV, and the standard errors leave that out.", "A stack has a gap if r²SCAN gives it over 0.3 eV at its one k-point. The others are averaged in, and the mean is unsound if they are the majority.", "By our own rule, a cell is partly crystallised if its cations' strongest Bragg peak is over half a perfect crystal's. Glassy ones have 0.15 to 0.4 of it, and some lie between.", "The hybrid's gaps of these glasses can miss those of real films by about 2 eV either way. Silica's is 9.9 eV against a measured 8.9 (Afanas'ev and Stesmans, 2000)."], "this_stack": {"electron_barrier_ev": 1.988, "hole_barrier_ev": 2.67, "r2scan_gap_at_one_k_point_ev": 2.071}, "mean_of_all_stacks": {"electron_barrier_ev": 1.667, "hole_barrier_ev": 2.991, "percent_with_a_gap": 100.0}, "partly_crystallised": false, "strongest_bragg_peak_of_the_cations": 0.194, "mean_atom_of_the_channel_faces": {"bonds_to_insulator_anions": 2.188, "bonds_to_insulator_cations": 0.688, "bonds_along_the_face": 0.0, "share_with_under_four_bonds": 0.062}, "largest_force_left_ev_angstrom": 0.068, "quench_ps": 13.8, "structure_from_learned_potential": {"lattice_angstrom": [[11.355, 0.0, 0.0], [0.0, 11.355, 0.0], [0.0, 0.0, 33.38]], "sites_fractional": [["Ga", 0.0138, 0.0139, 0.4217], ["In", 0.2258, 0.2461, 0.4223], ["Ga", 0.0084, 0.5313, 0.4265], ["In", 0.2919, 0.7651, 0.4248], ["Ga", 0.4975, 0.0063, 0.4186], ["In", 0.7849, 0.2563, 0.4366], ["Ga", 0.4608, 0.4598, 0.4087], ["In", 0.7813, 0.7846, 0.4395], ["P", 0.102, 0.3845, 0.3822], ["P", 0.3834, 0.1376, 0.3813], ["P", 0.1232, 0.8664, 0.3843], ["P", 0.394, 0.6293, 0.3776], ["P", 0.6262, 0.3618, 0.3858], ["P", 0.8851, 0.1304, 0.3821], ["P", 0.6271, 0.8751, 0.3851], ["P", 0.8806, 0.6448, 0.3863], ["Ga", 0.9982, 0.2538, 0.3392], ["In", 0.2514, 0.0005, 0.341], ["Ga", 0.0028, 0.7518, 0.3406], ["In", 0.2461, 0.4995, 0.3397], ["Ga", 0.5039, 0.251, 0.3392], ["In", 0.751, 0.0014, 0.3401], ["Ga", 0.5113, 0.7581, 0.3389], ["In", 0.752, 0.5044, 0.3428], ["P", 0.1144, 0.125, 0.2976], ["P", 0.3856, 0.375, 0.2976], ["P", 0.1144, 0.625, 0.2976], ["P", 0.3856, 0.875, 0.2976], ["P", 0.6144, 0.125, 0.2976], ["P", 0.8856, 0.375, 0.2976], ["P", 0.6144, 0.625, 0.2976], ["P", 0.8856, 0.875, 0.2976], ["Ga", 0.0, 0.0, 0.2551], ["In", 0.25, 0.25, 0.2551], ["Ga", 0.0, 0.5, 0.2551], ["In", 0.25, 0.75, 0.2551], ["Ga", 0.5, 0.0, 0.2551], ["In", 0.75, 0.25, 0.2551], ["Ga", 0.5, 0.5, 0.2551], ["In", 0.75, 0.75, 0.2551], ["P", 0.1144, 0.375, 0.2126], ["P", 0.3856, 0.125, 0.2126], ["P", 0.1144, 0.875, 0.2126], ["P", 0.3856, 0.625, 0.2126], ["P", 0.6144, 0.375, 0.2126], ["P", 0.8856, 0.125, 0.2126], ["P", 0.6144, 0.875, 0.2126], ["P", 0.8856, 0.625, 0.2126], ["Ga", 0.0, 0.25, 0.1701], ["In", 0.25, 0.0, 0.1701], ["Ga", 0.0, 0.75, 0.1701], ["In", 0.25, 0.5, 0.1701], ["Ga", 0.5, 0.25, 0.1701], ["In", 0.75, 0.0, 0.1701], ["Ga", 0.5, 0.75, 0.1701], ["In", 0.75, 0.5, 0.1701], ["P", 0.1144, 0.125, 0.1276], ["P", 0.3856, 0.375, 0.1276], ["P", 0.1144, 0.625, 0.1276], ["P", 0.3856, 0.875, 0.1276], ["P", 0.6144, 0.125, 0.1276], ["P", 0.8856, 0.375, 0.1276], ["P", 0.6144, 0.625, 0.1276], ["P", 0.8856, 0.875, 0.1276], ["Ga", 0.9976, 0.0052, 0.0851], ["In", 0.249, 0.2482, 0.0845], ["Ga", 0.0071, 0.4959, 0.0839], ["In", 0.2545, 0.7427, 0.0849], ["Ga", 0.5088, 0.9915, 0.0864], ["In", 0.7567, 0.2444, 0.0847], ["Ga", 0.5028, 0.4998, 0.0862], ["In", 0.75, 0.7491, 0.0834], ["P", 0.1181, 0.3626, 0.0351], ["P", 0.4009, 0.1239, 0.048], ["P", 0.1329, 0.8924, 0.0468], ["P", 0.3824, 0.6067, 0.0413], ["P", 0.6282, 0.3852, 0.0444], ["P", 0.8813, 0.1172, 0.0393], ["P", 0.6142, 0.8719, 0.0382], ["P", 0.8967, 0.627, 0.0434], ["Ga", 0.9889, 0.2388, 0.9925], ["In", 0.2882, 0.9911, 0.0035], ["Ga", 0.0087, 0.7777, 0.0098], ["In", 0.293, 0.4446, 0.9957], ["Ga", 0.5292, 0.2401, 0.0092], ["In", 0.7385, 0.0022, 0.9914], ["Ga", 0.4797, 0.7496, 0.0014], ["In", 0.7852, 0.48, 0.0015], ["O", 0.3665, 0.8433, 0.9776], ["O", 0.1203, 0.6249, 0.4563], ["Al", 0.1641, 0.5534, 0.7743], ["Al", 0.1331, 0.2193, 0.6714], ["O", 0.1122, 0.936, 0.6084], ["Mg", 0.04, 0.775, 0.6117], ["Mg", 0.8783, 0.1682, 0.535], ["O", 0.9287, 0.9089, 0.4559], ["Mg", 0.5699, 0.9168, 0.6599], ["Al", 0.7628, 0.8199, 0.5996], ["O", 0.9259, 0.1893, 0.4732], ["Mg", 0.1688, 0.1381, 0.9074], ["O", 0.933, 0.7807, 0.8234], ["O", 0.4289, 0.4493, 0.88], ["Mg", 0.9241, 0.7632, 0.9361], ["O", 0.5096, 0.1736, 0.898], ["O", 0.2478, 0.5619, 0.6081], ["Mg", 0.4984, 0.8576, 0.58], ["Mg", 0.3038, 0.3399, 0.7324], ["O", 0.7104, 0.3495, 0.8012], ["O", 0.4135, 0.2872, 0.5055], ["O", 0.0049, 0.0404, 0.5329], ["O", 0.6516, 0.8423, 0.4793], ["Al", 0.4498, 0.6534, 0.7863], ["Al", 0.5199, 0.1984, 0.7019], ["O", 0.063, 0.7038, 0.9648], ["O", 0.8798, 0.3443, 0.9713], ["O", 0.9391, 0.2878, 0.8136], ["Mg", 0.6855, 0.1762, 0.9194], ["Al", 0.6245, 0.6017, 0.5723], ["O", 0.5487, 0.1591, 0.5513], ["O", 0.4453, 0.2957, 0.8122], ["Al", 0.1269, 0.7736, 0.7023], ["O", 0.6205, 0.1541, 0.9753], ["Mg", 0.2422, 0.0534, 0.7323], ["O", 0.2921, 0.6219, 0.7969], ["O", 0.3265, 0.3109, 0.5917], ["O", 0.828, 0.4303, 0.7289], ["O", 0.9753, 0.6454, 0.5738], ["O", 0.6866, 0.8467, 0.8403], ["O", 0.8662, 0.592, 0.6708], ["Mg", 0.4271, 0.1424, 0.7869], ["Mg", 0.3717, 0.1927, 0.5533], ["O", 0.787, 0.0414, 0.9314], ["Mg", 0.3544, 0.4453, 0.8175], ["O", 0.2554, 0.1356, 0.6511], ["Mg", 0.8712, 0.5544, 0.6143], ["Al", 0.2168, 0.6531, 0.5018], ["O", 0.9867, 0.4238, 0.6078], ["Mg", 0.7861, 0.4265, 0.5098], ["Mg", 0.9411, 0.1146, 0.8202], ["O", 0.0764, 0.6665, 0.8805], ["Al", 0.5571, 0.7979, 0.8606], ["O", 0.7985, 0.0486, 0.8425], ["O", 0.4551, 0.7684, 0.8221], ["Mg", 0.1101, 0.3021, 0.8206], ["O", 0.8356, 0.1664, 0.5944], ["O", 0.7231, 0.3283, 0.8821], ["Mg", 0.5907, 0.3994, 0.636], ["O", 0.8894, 0.8591, 0.6286], ["O", 0.7301, 0.9331, 0.7651], ["Al", 0.6706, 0.6663, 0.9304], ["Al", 0.7681, 0.4782, 0.6837], ["Mg", 0.25, 0.9576, 0.6457], ["Mg", 0.9032, 0.8645, 0.7721], ["O", 0.1646, 0.8705, 0.8376], ["O", 0.1446, 0.3008, 0.484], ["O", 0.5474, 0.0539, 0.8203], ["O", 0.9197, 0.3404, 0.5324], ["O", 0.5492, 0.0869, 0.4692], ["Mg", 0.9342, 0.6158, 0.7218], ["Al", 0.4753, 0.0445, 0.8672], ["O", 0.8062, 0.5398, 0.834], ["Mg", 0.6434, 0.5538, 0.8425], ["O", 0.1896, 0.4405, 0.8573], ["O", 0.0335, 0.5651, 0.806], ["Mg", 0.366, 0.4761, 0.5779], ["O", 0.6802, 0.3047, 0.4872], ["O", 0.2279, 0.3506, 0.6753], ["O", 0.5858, 0.6573, 0.8841], ["Al", 0.3914, 0.1984, 0.935], ["Mg", 0.2907, 0.7535, 0.8408], ["Mg", 0.2899, 0.3955, 0.4924], ["O", 0.9753, 0.8921, 0.8982], ["O", 0.3396, 0.402, 0.4361], ["O", 0.8868, 0.6928, 0.4856], ["O", 0.2329, 0.5204, 0.5289], ["O", 0.7433, 0.0459, 0.5239], ["Mg", 0.5446, 0.3134, 0.8604], ["Al", 0.9669, 0.0953, 0.7303], ["O", 0.5152, 0.9145, 0.8927], ["O", 0.8986, 0.0144, 0.6889], ["Mg", 0.4987, 0.7642, 0.5003], ["O", 0.9894, 0.0128, 0.7739], ["O", 0.1483, 0.7166, 0.654], ["Mg", 0.4348, 0.6058, 0.9129], ["O", 0.9728, 0.7972, 0.7126], ["O", 0.7135, 0.8484, 0.6893], ["O", 0.3214, 0.7362, 0.8987], ["O", 0.8366, 0.173, 0.7408], ["Al", 0.4871, 0.5636, 0.7068], ["O", 0.1469, 0.0832, 0.4436], ["O", 0.5821, 0.0627, 0.6892], ["O", 0.2574, 0.0688, 0.5306], ["O", 0.204, 0.4009, 0.7774], ["Mg", 0.186, 0.6697, 0.9282], ["O", 0.7549, 0.5423, 0.9434], ["Mg", 0.105, 0.5131, 0.5774], ["Al", 0.3343, 0.2703, 0.6413], ["Al", 0.8876, 0.6408, 0.807], ["Mg", 0.6797, 0.7711, 0.7417], ["Mg", 0.6816, 0.0888, 0.5799], ["Al", 0.9916, 0.3261, 0.4866], ["O", 0.281, 0.0537, 0.788], ["O", 0.2745, 0.2695, 0.9104], ["O", 0.4876, 0.9254, 0.5266], ["O", 0.5391, 0.4827, 0.5885], ["O", 0.5397, 0.6638, 0.9593], ["O", 0.7234, 0.6719, 0.6063], ["Al", 0.2109, 0.0201, 0.8318], ["Mg", 0.7313, 0.0436, 0.7181], ["O", 0.3706, 0.6062, 0.6769], ["O", 0.3139, 0.0648, 0.9463], ["O", 0.4801, 0.2805, 0.6582], ["O", 0.9091, 0.8824, 0.9824], ["Mg", 0.3634, 0.9945, 0.4944], ["O", 0.1053, 0.1596, 0.7186], ["O", 0.1097, 0.1322, 0.8486], ["Mg", 0.0323, 0.7718, 0.4719], ["O", 0.2097, 0.905, 0.7026], ["Al", 0.5537, 0.2246, 0.5028], ["O", 0.0509, 0.1434, 0.9521], ["O", 0.5236, 0.7044, 0.5543], ["O", 0.2744, 0.5186, 0.9378], ["Mg", 0.3221, 0.707, 0.6342], ["Al", 0.0388, 0.8097, 0.8593], ["O", 0.647, 0.9262, 0.6046], ["Mg", 0.3628, 0.8974, 0.9206], ["Al", 0.2874, 0.4148, 0.8979], ["Al", 0.7683, 0.3053, 0.753], ["O", 0.6219, 0.2723, 0.7329], ["O", 0.7726, 0.3815, 0.6396], ["O", 0.3212, 0.0263, 0.8699], ["Mg", 0.5515, 0.3828, 0.7736], ["O", 0.517, 0.5293, 0.8074], ["O", 0.7465, 0.565, 0.539], ["Mg", 0.7921, 0.9183, 0.8848], ["O", 0.8232, 0.8218, 0.5511], ["O", 0.4156, 0.3056, 0.9738], ["O", 0.147, 0.7895, 0.5165], ["Mg", 0.2134, 0.5358, 0.6662], ["O", 0.3853, 0.1821, 0.7298], ["O", 0.9107, 0.429, 0.4571], ["Al", 0.8291, 0.3742, 0.838], ["O", 0.7633, 0.7807, 0.9212], ["O", 0.0055, 0.2071, 0.6441], ["O", 0.1226, 0.6217, 0.7282], ["O", 0.6152, 0.5101, 0.6824], ["Al", 0.8604, 0.6766, 0.5372], ["O", 0.3903, 0.9112, 0.4451], ["Al", 0.6179, 0.9794, 0.5026], ["Al", 0.8999, 0.2992, 0.6188], ["Al", 0.8656, 0.8628, 0.6809], ["Mg", 0.1411, 0.9464, 0.5509], ["Mg", 0.839, 0.4106, 0.9189], ["Mg", 0.9613, 0.0431, 0.6259], ["Mg", 0.9532, 0.0064, 0.9426], ["Al", 0.0558, 0.5254, 0.8588], ["O", 0.4285, 0.4545, 0.7386], ["Mg", 0.8764, 0.9407, 0.5133], ["O", 0.3516, 0.6927, 0.4797], ["O", 0.526, 0.6843, 0.7413], ["O", 0.9521, 0.4278, 0.8773], ["O", 0.4029, 0.8652, 0.6296], ["Al", 0.6889, 0.9815, 0.8136], ["O", 0.826, 0.688, 0.7618], ["Mg", 0.1189, 0.1276, 0.4991]]}, "structure_after_r2scan": {"lattice_angstrom": [[11.355, 0.0, 0.0], [0.0, 11.355, 0.0], [0.0, 0.0, 33.38]], "sites_fractional": [["Ga", 0.0092, 0.0033, 0.4232], ["In", 0.2215, 0.2371, 0.4242], ["Ga", 0.0022, 0.5204, 0.424], ["In", 0.283, 0.7646, 0.4242], ["Ga", 0.4922, 0.9998, 0.4178], ["In", 0.7796, 0.2514, 0.4361], ["Ga", 0.4548, 0.4593, 0.4094], ["In", 0.7713, 0.7764, 0.44], ["P", 0.103, 0.3779, 0.3818], ["P", 0.3806, 0.1353, 0.3815], ["P", 0.1178, 0.8634, 0.3838], ["P", 0.3911, 0.6296, 0.3778], ["P", 0.6212, 0.3602, 0.3864], ["P", 0.8846, 0.1262, 0.3833], ["P", 0.6242, 0.8717, 0.3848], ["P", 0.8775, 0.6419, 0.3858], ["Ga", 0.9962, 0.2505, 0.3394], ["In", 0.2488, 0.9981, 0.3411], ["Ga", 0.999, 0.7488, 0.3402], ["In", 0.2452, 0.4978, 0.3399], ["Ga", 0.5018, 0.2499, 0.3394], ["In", 0.7497, 0.9998, 0.3404], ["Ga", 0.5093, 0.7558, 0.3387], ["In", 0.7488, 0.5013, 0.343], ["P", 0.1144, 0.125, 0.2976], ["P", 0.3856, 0.375, 0.2976], ["P", 0.1144, 0.625, 0.2976], ["P", 0.3856, 0.875, 0.2976], ["P", 0.6144, 0.125, 0.2976], ["P", 0.8856, 0.375, 0.2976], ["P", 0.6144, 0.625, 0.2976], ["P", 0.8856, 0.875, 0.2976], ["Ga", 0.0, 0.0, 0.2551], ["In", 0.25, 0.25, 0.2551], ["Ga", 0.0, 0.5, 0.2551], ["In", 0.25, 0.75, 0.2551], ["Ga", 0.5, 0.0, 0.2551], ["In", 0.75, 0.25, 0.2551], ["Ga", 0.5, 0.5, 0.2551], ["In", 0.75, 0.75, 0.2551], ["P", 0.1144, 0.375, 0.2126], ["P", 0.3856, 0.125, 0.2126], ["P", 0.1144, 0.875, 0.2126], ["P", 0.3856, 0.625, 0.2126], ["P", 0.6144, 0.375, 0.2126], ["P", 0.8856, 0.125, 0.2126], ["P", 0.6144, 0.875, 0.2126], ["P", 0.8856, 0.625, 0.2126], ["Ga", 0.0, 0.25, 0.1701], ["In", 0.25, 0.0, 0.1701], ["Ga", 0.0, 0.75, 0.1701], ["In", 0.25, 0.5, 0.1701], ["Ga", 0.5, 0.25, 0.1701], ["In", 0.75, 0.0, 0.1701], ["Ga", 0.5, 0.75, 0.1701], ["In", 0.75, 0.5, 0.1701], ["P", 0.1144, 0.125, 0.1276], ["P", 0.3856, 0.375, 0.1276], ["P", 0.1144, 0.625, 0.1276], ["P", 0.3856, 0.875, 0.1276], ["P", 0.6144, 0.125, 0.1276], ["P", 0.8856, 0.375, 0.1276], ["P", 0.6144, 0.625, 0.1276], ["P", 0.8856, 0.875, 0.1276], ["Ga", 0.9945, 0.0071, 0.0847], ["In", 0.2441, 0.2526, 0.0846], ["Ga", 0.0049, 0.4967, 0.0835], ["In", 0.2501, 0.7462, 0.0846], ["Ga", 0.5061, 0.9933, 0.0863], ["In", 0.7534, 0.2475, 0.0842], ["Ga", 0.4996, 0.5018, 0.0862], ["In", 0.7464, 0.7515, 0.0837], ["P", 0.1095, 0.3613, 0.035], ["P", 0.3961, 0.1274, 0.0493], ["P", 0.1258, 0.8935, 0.0458], ["P", 0.3737, 0.6047, 0.0422], ["P", 0.6224, 0.387, 0.0443], ["P", 0.8742, 0.1165, 0.0392], ["P", 0.6065, 0.8703, 0.0385], ["P", 0.8913, 0.6283, 0.0439], ["Ga", 0.9779, 0.2375, 0.9911], ["In", 0.2821, 0.9973, 0.0044], ["Ga", 0.9962, 0.7818, 0.0092], ["In", 0.2838, 0.4434, 0.9957], ["Ga", 0.5203, 0.2432, 0.009], ["In", 0.7283, 0.0013, 0.9915], ["Ga", 0.4675, 0.7486, 0.0024], ["In", 0.7784, 0.4839, 0.0014], ["O", 0.3558, 0.846, 0.98], ["O", 0.1045, 0.6112, 0.4571], ["Al", 0.1324, 0.5474, 0.775], ["Al", 0.1016, 0.2037, 0.6701], ["O", 0.0996, 0.9181, 0.6049], ["Mg", 0.0155, 0.7651, 0.6112], ["Mg", 0.8507, 0.1764, 0.5322], ["O", 0.9224, 0.9004, 0.4585], ["Mg", 0.5444, 0.9064, 0.6592], ["Al", 0.7402, 0.8136, 0.5996], ["O", 0.9201, 0.1824, 0.476], ["Mg", 0.1571, 0.1375, 0.9051], ["O", 0.8979, 0.7692, 0.8245], ["O", 0.3951, 0.4706, 0.8767], ["Mg", 0.8981, 0.7643, 0.9371], ["O", 0.4926, 0.1631, 0.8973], ["O", 0.2102, 0.5523, 0.606], ["Mg", 0.4744, 0.8518, 0.579], ["Mg", 0.2684, 0.3322, 0.7315], ["O", 0.6749, 0.3252, 0.8041], ["O", 0.397, 0.2604, 0.5003], ["O", 0.9879, 0.0372, 0.5406], ["O", 0.636, 0.8295, 0.4783], ["Al", 0.4189, 0.6488, 0.7852], ["Al", 0.4849, 0.1862, 0.7015], ["O", 0.0389, 0.703, 0.964], ["O", 0.87, 0.3465, 0.9716], ["O", 0.9101, 0.2847, 0.8145], ["Mg", 0.6645, 0.1724, 0.9199], ["Al", 0.5971, 0.5937, 0.5718], ["O", 0.5326, 0.1559, 0.5515], ["O", 0.422, 0.2876, 0.811], ["Al", 0.0975, 0.765, 0.7023], ["O", 0.6113, 0.1547, 0.9764], ["Mg", 0.2085, 0.0416, 0.7326], ["O", 0.2613, 0.6158, 0.797], ["O", 0.3018, 0.3021, 0.5902], ["O", 0.7844, 0.4163, 0.7321], ["O", 0.9461, 0.6344, 0.574], ["O", 0.6589, 0.8457, 0.8415], ["O", 0.8354, 0.5735, 0.6726], ["Mg", 0.3925, 0.1373, 0.7855], ["Mg", 0.3569, 0.1848, 0.5528], ["O", 0.7694, 0.0396, 0.931], ["Mg", 0.3334, 0.4394, 0.8186], ["O", 0.2258, 0.1245, 0.6493], ["Mg", 0.8423, 0.547, 0.6163], ["Al", 0.2064, 0.6411, 0.5005], ["O", 0.9527, 0.4137, 0.6101], ["Mg", 0.7742, 0.4274, 0.5073], ["Mg", 0.9095, 0.1118, 0.8199], ["O", 0.0533, 0.6614, 0.8794], ["Al", 0.5306, 0.7889, 0.8598], ["O", 0.764, 0.0507, 0.8427], ["O", 0.4264, 0.7619, 0.8218], ["Mg", 0.0806, 0.2985, 0.8204], ["O", 0.8097, 0.168, 0.5897], ["O", 0.7049, 0.314, 0.8825], ["Mg", 0.5601, 0.3881, 0.6359], ["O", 0.8672, 0.8558, 0.6276], ["O", 0.6943, 0.9247, 0.7654], ["Al", 0.647, 0.6625, 0.9302], ["Al", 0.7353, 0.4628, 0.6857], ["Mg", 0.2264, 0.9472, 0.6455], ["Mg", 0.87, 0.855, 0.7725], ["O", 0.1356, 0.8639, 0.8373], ["O", 0.1356, 0.2949, 0.4833], ["O", 0.5221, 0.0615, 0.8221], ["O", 0.9132, 0.3505, 0.5303], ["O", 0.5423, 0.0768, 0.4682], ["Mg", 0.9045, 0.6172, 0.7216], ["Al", 0.4432, 0.0376, 0.8683], ["O", 0.7571, 0.5281, 0.8327], ["Mg", 0.5882, 0.5181, 0.8491], ["O", 0.158, 0.4328, 0.8581], ["O", 0.9981, 0.5574, 0.806], ["Mg", 0.3359, 0.471, 0.5781], ["O", 0.6757, 0.2911, 0.4885], ["O", 0.1941, 0.3381, 0.6735], ["O", 0.5606, 0.6525, 0.8847], ["Al", 0.3787, 0.2002, 0.9341], ["Mg", 0.2619, 0.7457, 0.8418], ["Mg", 0.2837, 0.3858, 0.4916], ["O", 0.9486, 0.887, 0.897], ["O", 0.3329, 0.3997, 0.4356], ["O", 0.8665, 0.6789, 0.4863], ["O", 0.2289, 0.5101, 0.5273], ["O", 0.7275, 0.0383, 0.5226], ["Mg", 0.5687, 0.2403, 0.8422], ["Al", 0.9345, 0.0839, 0.7326], ["O", 0.4838, 0.9057, 0.8913], ["O", 0.8566, 0.0081, 0.6945], ["Mg", 0.4816, 0.758, 0.4997], ["O", 0.9619, 0.0015, 0.7761], ["O", 0.1183, 0.7057, 0.6543], ["Mg", 0.4068, 0.6094, 0.9143], ["O", 0.943, 0.7915, 0.7108], ["O", 0.6852, 0.8337, 0.6869], ["O", 0.2924, 0.7365, 0.9004], ["O", 0.807, 0.1612, 0.7469], ["Al", 0.454, 0.5547, 0.705], ["O", 0.1394, 0.0749, 0.4463], ["O", 0.5489, 0.0509, 0.6894], ["O", 0.2427, 0.0589, 0.5301], ["O", 0.1726, 0.3947, 0.7772], ["Mg", 0.1585, 0.663, 0.9276], ["O", 0.7337, 0.5395, 0.9437], ["Mg", 0.0674, 0.4974, 0.5769], ["Al", 0.303, 0.2602, 0.6401], ["Al", 0.846, 0.63, 0.8079], ["Mg", 0.6474, 0.7615, 0.7397], ["Mg", 0.662, 0.0803, 0.579], ["Al", 0.9837, 0.3234, 0.4853], ["O", 0.2528, 0.042, 0.7878], ["O", 0.2612, 0.2711, 0.9103], ["O", 0.4726, 0.9208, 0.5252], ["O", 0.5114, 0.4755, 0.5884], ["O", 0.5178, 0.6603, 0.9598], ["O", 0.7005, 0.6643, 0.6046], ["Al", 0.1793, 0.0134, 0.8314], ["Mg", 0.6975, 0.0407, 0.72], ["O", 0.3408, 0.5922, 0.6731], ["O", 0.304, 0.0659, 0.9469], ["O", 0.4485, 0.2684, 0.6576], ["O", 0.8953, 0.8864, 0.9824], ["Mg", 0.3562, 0.0039, 0.4917], ["O", 0.0712, 0.1478, 0.7178], ["O", 0.0827, 0.1292, 0.8479], ["Mg", 0.0149, 0.754, 0.4741], ["O", 0.1824, 0.8949, 0.7019], ["Al", 0.5441, 0.2119, 0.502], ["O", 0.0374, 0.1426, 0.9503], ["O", 0.4978, 0.698, 0.554], ["O", 0.2512, 0.5161, 0.9388], ["Mg", 0.2895, 0.6984, 0.6326], ["Al", 0.0092, 0.802, 0.8583], ["O", 0.6234, 0.9188, 0.6036], ["Mg", 0.3396, 0.8913, 0.9229], ["Al", 0.2644, 0.417, 0.897], ["Al", 0.733, 0.2901, 0.7554], ["O", 0.5878, 0.253, 0.7345], ["O", 0.7403, 0.3616, 0.6426], ["O", 0.2886, 0.0269, 0.8704], ["Mg", 0.5187, 0.3794, 0.7709], ["O", 0.4892, 0.5242, 0.8036], ["O", 0.7162, 0.5591, 0.5369], ["Mg", 0.765, 0.9155, 0.8852], ["O", 0.802, 0.8164, 0.5508], ["O", 0.4052, 0.3055, 0.9736], ["O", 0.1343, 0.7756, 0.5165], ["Mg", 0.1813, 0.5248, 0.6641], ["O", 0.3492, 0.173, 0.7287], ["O", 0.899, 0.4157, 0.4527], ["Al", 0.8019, 0.3708, 0.839], ["O", 0.7361, 0.7816, 0.9239], ["O", 0.9803, 0.1878, 0.6394], ["O", 0.0917, 0.6186, 0.7295], ["O", 0.5838, 0.4994, 0.6821], ["Al", 0.8322, 0.669, 0.5378], ["O", 0.3803, 0.91, 0.4439], ["Al", 0.6058, 0.9662, 0.5014], ["Al", 0.8692, 0.2872, 0.6204], ["Al", 0.8368, 0.8633, 0.6798], ["Mg", 0.1369, 0.9288, 0.5487], ["Mg", 0.8145, 0.4046, 0.9194], ["Mg", 0.9617, 0.0409, 0.6046], ["Mg", 0.9367, 0.0072, 0.9401], ["Al", 0.0279, 0.5214, 0.8582], ["O", 0.3953, 0.4433, 0.7356], ["Mg", 0.8649, 0.938, 0.5153], ["O", 0.3382, 0.6863, 0.4777], ["O", 0.4897, 0.678, 0.7389], ["O", 0.9188, 0.4313, 0.8764], ["O", 0.3765, 0.8552, 0.6282], ["Al", 0.6595, 0.9761, 0.8138], ["O", 0.7939, 0.6824, 0.7617], ["Mg", 0.1, 0.1228, 0.5015]]}, "definitions": "The barrier for holes is the channel's valence edge less the insulator's, and that for electrons is the insulator's conduction edge less the channel's. By our own rule, the glass's valence edge passes over one filled level for every 20 anions, which in oxides usually puts it 0.2 to 0.7 eV under the highest, and with nitrogen can put it further. Its conduction edge passes over up to as many empty levels that are spread over fewer than ten atoms.", "run_times": ["r²SCAN and HSE06 on the channel's crystal in our DFT code (8 atoms): 85 s on 16 vCPUs (Intel Xeon).", "melt, quench and vibrations of the glass with PET-MAD, 6 runs (132 atoms): 1,480 to 3,333 s each on 4 vCPUs (AMD EPYC, Intel Xeon).", "r²SCAN relaxation of the glass in our DFT code, 6 runs (132 atoms): 103 to 296 s each on 16 vCPUs (AMD EPYC).", "levels of the glass in our DFT code, once with HSE06 and twice with dielectric-dependent PBE0, 6 runs (132 atoms): 271 to 443 s each on 16 vCPUs (AMD EPYC).", "melt and quench of the insulator on the channel with PET-MAD, 10 runs (265 atoms): 565 to 5,473 s each on 16 vCPUs (AMD EPYC, Intel Xeon).", "r²SCAN relaxation of the stack in our DFT code, 10 runs (265 atoms): 177 to 570 s each on 16 vCPUs (AMD EPYC, Intel Xeon)."]}